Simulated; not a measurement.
{"formula": "NiPt", "space_group": "Pmmn", "property": "magnetocrystalline anisotropy and orbital moments", "method": {"name": "r²SCAN with spin–orbit coupling, in the projected form, by second variation, summed by tetrahedra", "program": "dft", "known_error": "On 20 ferromagnetic metals in our tests, given their measured structures and orders, it had the measured easy direction for 16 and the anisotropy constant within a factor of two for 10, but another order can reverse its sign. r²SCAN has no unique form for spins that can tilt. On 60 random magnets with small cells, in the DFT code but with smearing, older PAW data and coarser k-meshes, the spin–orbit part in its multicollinear form, which we trust less, differed from the projected form's by a median of 21%, and had the other sign for 6. In the projected form, second variation came within 10% of self-consistent runs for 56 of the 58 of those that had both."}, "notes": ["The anisotropy field is 2K/M, the magnetic hardness is √(K/μ₀M²), and the bound on the energy product is for a coercivity as large as that field.", "With so heavy an element, second variation can be a third off a self-consistent result.", "The anisotropy is for 0 K, and includes the dipolar energy. We haven't tested the orbital moments against measurements.", "The remaining notes are on the crystal's structure and ground state.", "r²SCAN can give a metal moments that are too large, or that the real one lacks, and can choose the wrong order."], "caution": "The crystal's structure or ground state is in some doubt; see the notes after the results.", "structure": {"origin_choice": 2, "cell": {"a": 2.694, "b": 3.711, "c": 5.286}, "sites": [["Ni", "2a", 0.25, 0.25, 0.1226], ["Pt", "2a", 0.25, 0.25, 0.645]], "relaxed_in": "r²SCAN", "starting_structure": "a calculated one from the Alexandria database"}, "values": {"anisotropy_constant_MJ_per_m3": 7.61, "anisotropy_energy_meV_per_magnetic_atom": 1.3, "easy_axis": "c", "hard_axis": "b", "direction_is_clear_of_the_k_point_error": true, "anisotropy_field_T": 34, "magnetic_hardness_parameter": 5.46, "bound_on_the_energy_product_kJ_per_m3": 64, "spin_magnetisation_T": 0.57, "orbital_moments_μB": {"spins along c": {"Ni": 0.036, "Pt": 0.096}, "spins along a": {"Ni": -0.005, "Pt": 0.128}}}, "measured": ["Measured on NiPt (disordered, Fm-3m): saturation moment per atom 0.25 μB (disordered, vibrating sample magnetometer).", "Measured on Ni0.5Pt0.5 (alloy, Fm-3m): saturation moment per atom 0.22 μB (average moment per atom)."], "ground_state": {"method": "r²SCAN", "program": "dft", "energy_above_hull_meV_per_atom": 60, "magnetic_order": "ferromagnetic"}, "notes_on_the_results": {"notes": ["Spin–orbit coupling is added to the collinear state by second variation. In r²SCAN the spin moments within atomic spheres are Ni 0.99, Pt 0.38 μB. The magnetic atoms are taken to be those of Ni.", "The easiest direction is c. Spins along a cost 1.26 meV per magnetic atom more, and along b, the hardest, 1.49. The barrier between the first two is K = 7.61 MJ/m³, to within about 0.40 from the k-points and how they are summed.", "In meV per magnetic atom, the energy along a less that along c is made of +1.13 from spin–orbit coupling in second variation with smearing, +0.13 from removing the smearing and +0.00 from the dipolar fields between the atoms (without a sample's shape). Half the change in each element's spin–orbit energy is Ni +0.26, Pt +0.78. That splits what two elements cause together equally between them, and would add up to the first part if second order were exact.", "Orbital moments are means over a site's atoms, projected on orthogonalised (Löwdin) atomic orbitals, in second variation, and positive where parallel to the atom's spin.", "The dipolar part is summed over the spin density of the run without spin–orbit coupling. It leaves out each atom's field on itself, taking an atom to be all the points that lie nearest to it.", "In its projected form, r²SCAN sees the spin density only along the direction that is being tested, so a tilt of the spins away from that direction has no exchange field.", "The finest k-mesh has 24,192 points. The directions' energies are summed on it by tetrahedra, which have no smearing but converge more slowly with the k-mesh. The density, the spin and orbital moments and the elements' shares have a Gaussian smearing of 0.1 eV. The PAW data and the cutoff, of 627 eV, are the defaults of the DFT code.", "The remaining notes are on the crystal's structure and ground state.", "The crystal lies 60 meV per atom above another structure of this formula, one from the Materials Project in space group P4/mmm."]}, "run_times": {"this_property": ["r²SCAN single point (4 atoms, 896 k-points, spin-polarised): 22 s on 4 vCPUs (Intel Xeon).", "NumPy and SciPy, dipolar sum over the spin density: 1 s on 4 vCPUs (Intel Xeon).", "r²SCAN single point with force-theorem magnetic anisotropy, continued from the converged state, 2 runs (4 atoms, 896 k-points, spin-polarised): 3.2 min (7,168-point k-mesh for the non-self-consistent bands) and 8.2 min (24,192-point k-mesh for the non-self-consistent bands) on 4 vCPUs (Intel Xeon).", "Together these used 47 vCPU-minutes."]}}